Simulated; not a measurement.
{"formula": "LaB3O6", "space_group": "C2/c", "property": "point defect", "of": {"defect": "Ge on B's site", "site": ["B", "8f", 0.2264, 0.4304, 0.08]}, "method": {"name": "HSE06 supercell at one k-point, with the atoms held where r²SCAN left them after a search in PBEsol, and corrected for its size", "program": "VASP 6.6.1, with our DFT code for the band gap and the permittivities, and pydefect 0.10.1 for the correction", "known_error": "Twenty donors' levels were 0.13 eV from measured ones on average, but the eight deeper than 0.1 eV were 0.3 off and the worst 1.2."}, "notes": ["Only the nearest neighbours are listed, so longer bonds may be left out.", "The remaining notes are on the crystal's structure and ground state.", "The gap in r²SCAN is typically 20 to 30% too narrow, by our tests."], "caution": "Some of these results are doubtful; see the notes after them.", "values": {"host_band_gap_eV": 7.39, "stable_charges": [1, -1, -3], "transition_levels": [{"charges": "+1/-1", "above_valence_band_eV": 3.54, "below_conduction_band_eV": 3.85}, {"charges": "-1/-3", "above_valence_band_eV": 6.21, "below_conduction_band_eV": 1.18}]}, "structure": {"cell": {"a": 9.943, "b": 8.177, "c": 6.515, "beta": 127.09}, "sites": [["La", "4e", 0, 0.1994, 0.25], ["B", "4e", 0, 0.7784, 0.25], ["B", "8f", 0.2264, 0.4304, 0.08], ["O", "8f", 0.1029, 0.3123, 0.9893], ["O", "8f", 0.1062, 0.1142, 0.7163], ["O", "8f", 0.2012, 0.4162, 0.4957]], "relaxed_in": "r²SCAN", "starting_structure": "a measured one from the Crystallography Open Database"}, "ground_state": {"method": "r²SCAN", "program": "our DFT code", "energy_above_hull_meV_per_atom": 7, "magnetic_order": "none"}, "notes_on_the_results": {"notes": ["Charges from +1 to −3 were calculated, in a supercell of 80 atoms whose images lie 9.9 Å apart. There, at one mean-value k-point, away from Γ, VASP relaxed 20 defect structures with PBEsol, and then, with r²SCAN, the best at each charge that the defect held. A relaxation stops, often at its first step in the second functional, once it is predicted to gain under 4 meV more in the first or 8 meV in the second, and that gain is counted. One that runs out of steps may have up to 50 meV left. The size correction (after Kumagai and Oba) uses a static permittivity of 8.1 to 9.5 by axis. Of two sites it is on the one that is lowest at a charge of +1, by 0.64 eV in PBEsol. Its other charges were started only there, and on another site its levels may differ.", "VASP then ran HSE06 on five of the defect's structures and on the perfect cell, with the atoms held. Those are the states that were stable in r²SCAN or might become so, and the hybrid hasn't tested any other charge. The valence-band top is the perfect cell's highest level, moved by r²SCAN's step from its k-point to the true top, and the gap of 7.4 eV is HSE06's by our DFT code.", "As the Fermi level rises through the gap, the defect's charge goes from +1 to −1, then −3. (+1/−1) lies 3.54 eV above the valence-band top and 3.85 eV below the conduction-band bottom. It takes more than one electron at once (negative U), and there the charge 0 lies 0.79 eV higher. (−1/−3) lies 6.21 eV above the valence-band top and 1.18 eV below the conduction-band bottom. It takes more than one electron at once (negative U), and there the charge −2 lies 0.34 eV higher.", "Counting from the valence-band top, the study from r²SCAN's energies, in the same gap, has (+1/−1) at 3.45 eV; (−1/−3) at 6.16 eV.", "At a charge of +1, it has 4 O at 1.70 to 1.82 Å, where B had 3 O at 1.33 to 1.41 Å, and lies 0.6 Å off the site. At a charge of −1, it has 3 O at 1.83 to 1.89 Å, where B had 3 O at 1.33 to 1.41 Å, and lies 0.7 Å off the site, and one O atom has moved 1.0 Å off its site. At a charge of −3, it has 2 O at 1.93 Å and 1 B at 2.22 Å, where B had 3 O at 1.33 to 1.41 Å (of which 1 O is now 2.44 Å away), and lies 1.1 Å off the site, and one O atom has moved 1.2 Å off its site.", "Much of the conduction-band bottom lies on La, whose 4f levels r²SCAN misplaces, so the defect's levels are less sure than usual.", "HSE06 often makes so wide a gap too narrow, by a few tenths of an eV or, in the widest, by over 2 eV, so levels may lie further from one edge or both than is given, and one just inside the true gap may be missed.", "Another form of this crystal is 5 meV per atom lower, so this one may be unstable to a distortion that this supercell can't hold."]}, "run_times": {"this_property": ["Our DFT code, r²SCAN single point (20 atoms, 48 k-points): 12 s on 4 vCPUs (AMD EPYC).", "Our DFT code, HSE06 single point with band energies (20 atoms, 3×3×3 k-mesh, bands at 2 k-points): 50 s on 16 vCPUs (AMD EPYC).", "Our DFT code, r²SCAN single point with band energies (20 atoms, 100 k-points, bands at 4 k-points): 13 s on 4 vCPUs (AMD EPYC).", "Our DFT code, r²SCAN DFPT Γ-point phonons, permittivity and Born charges with their ground state (20 atoms, 48 k-points, further k-points of its own for the field's response): 25 s on 16 vCPUs (AMD EPYC).", "pydefect, finite-size charge corrections, 26 runs: 2 to 5 s each on 4 vCPUs (AMD EPYC), summing to 67 s.", "Its runs, timed or not, include those on the perfect crystal, and the semilocal search for the defect's structures."]}}